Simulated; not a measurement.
{"formula": "NbRhGe", "space_group": "F-43m", "property": "point defect", "of": {"defect": "In on Ge's site"}, "method": {"name": "HSE06 supercell at one k-point, with the atoms held where r²SCAN left them after a search in PBEsol, and corrected for its size", "program": "VASP 6.6.1, with our DFT code for the band gap and the permittivities, and pydefect 0.10.1 for the correction"}, "notes": ["Charges from +1 to −1 were calculated, in a supercell of 48 atoms whose images lie 10.3 Å apart. There, at one mean-value k-point, away from Γ, VASP relaxed eight defect structures with PBEsol, and then, with r²SCAN, the best at each charge that the defect held. A relaxation stops, often at its first step in the second functional, once it is predicted to gain under 4 meV more in the first or 8 meV in the second, and that gain is counted. One that runs out of steps may have up to 50 meV left. The size correction (after Kumagai and Oba) uses a static permittivity of 29.", "Only the nearest neighbours are listed, so longer bonds may be left out.", "The remaining notes are on the crystal's structure and ground state.", "In an intermetallic compound, boride, carbide or silicide of a transition metal, the gap in r²SCAN can be too wide as well as too narrow."], "caution": "Some of these results are doubtful; see the notes after them.", "values": {"host_band_gap_eV": 1.34, "stable_charges": [0, -1], "transition_levels": [{"charges": "0/-1", "above_valence_band_eV": null, "below_conduction_band_eV": null}]}, "structure": {"cell": {"a": 5.94}, "sites": [["Nb", "4a", 0, 0, 0], ["Rh", "4c", 0.25, 0.25, 0.25], ["Ge", "4b", 0.5, 0.5, 0.5]], "relaxed_in": "r²SCAN", "starting_structure": "a guess, made by putting other elements into a known structure and scaling its cell"}, "ground_state": {"method": "r²SCAN", "program": "our DFT code", "energy_above_hull_meV_per_atom": 7, "magnetic_order": "none"}, "notes_on_the_results": {"notes": ["VASP then ran HSE06 on two of the defect's structures and on the perfect cell, with the atoms held. Those are the states that were stable in r²SCAN or might become so, and the hybrid hasn't tested any other charge. The valence-band top is the perfect cell's highest level, moved by r²SCAN's step from its k-point to the true top, and the gap of 1.3 eV is HSE06's by our DFT code.", "A carrier is widely spread in the hybrid. In so small a cell its exchange with itself and the size correction then make its level too deep, so that isn't settled. In our tests such acceptors came out 0.15 to 0.35 eV deeper than measured.", "As the Fermi level rises through the gap, the defect's charge goes from 0 to −1. (0/−1) isn't settled, and came out 0.23 eV above the valence-band top and 1.11 eV below the conduction-band bottom. No positive state was found to be stable in the gap.", "Counting from the valence-band top, the study from r²SCAN's energies, in the same gap, has (0/−1) shallow, under 0.01 eV from the valence-band top by a hydrogen-like model.", "At a charge of −1, it has 4 Rh at 2.66 Å and 6 Nb at 2.99 Å, where Ge had 4 Rh at 2.57 Å and 6 Nb at 2.97 Å. At a charge of 0, with one unpaired electron and 48% of the atoms' spin on five Nb and one In, it has 4 Rh at 2.66 Å and 6 Nb at 3.00 Å, where Ge had 4 Rh at 2.57 Å and 6 Nb at 2.97 Å.", "At a charge of 0 a carrier has a wide orbital, which in so small a cell gains up to 0.16 eV too much by exchange with itself, so it may be bound that much less.", "The remaining notes are on the crystal's structure and ground state.", "The crystal lies 7 meV per atom above another structure of this formula, one from the Materials Project in space group Pnma."], "on_the_method": {"known_error": "Only two deep acceptors' levels were checked, which were 0.06 and 0.13 eV deeper than measured."}}, "run_times": {"this_property": ["Our DFT code, r²SCAN single point (3 atoms, 6×6×6 k-mesh): 5 s on 4 vCPUs (Intel Xeon).", "Our DFT code, HSE06 single point with band energies (3 atoms, 7×7×7 k-mesh, bands at 3 k-points): 23 s on 16 vCPUs (Intel Xeon).", "Our DFT code, r²SCAN single point with band energies (3 atoms, 7×7×7 k-mesh, bands at 4 k-points): 6 s on 4 vCPUs (Intel Xeon).", "Our DFT code, r²SCAN DFPT Γ-point phonons, permittivity and Born charges with their ground state (3 atoms, 432 k-points, 1,024-point k-mesh for the density and further k-points of its own for the field's response): 32 s on 4 vCPUs (Intel Xeon).", "pydefect, finite-size charge corrections, 8 runs: 2 to 3 s each on 4 vCPUs (AMD EPYC), summing to 19 s.", "Its runs, timed or not, include those on the perfect crystal, and the semilocal search for the defect's structures."]}}